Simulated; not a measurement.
{"formula": "C26H29NO6", "space_group": "P1", "property": "refractive index and optical absorption", "method": {"name": "r²SCAN+rVV10 by independent particles, moved to HSE06's gap, without excitons, local fields, phonons or spin–orbit coupling", "program": "dft", "known_error": "In our tests on three crystals of molecules or rare-gas atoms the refractive index was 6 to 9% too high, partly because their relaxed cells are denser than the measured ones."}, "notes": ["Local fields, which are strong in a molecule or a molecular ion, would lower the index most along its bonds, and can halve the birefringence, though they hardly changed a carbonate's.", "The onsets rest on HSE06's gap, which is too narrow in such crystals, and leave out excitons, which lower a real edge and so take back much of that error, or reverse it. In our two tests, that gap lay 0.3 and 0.4 eV above the measured edge of absorption.", "The remaining notes are on the crystal's structure and ground state.", "In a crystal of molecules, the gap in r²SCAN+rVV10 was typically 35 to 45% narrower than by G₀W₀ in our tests."], "structure": {"cell": {"a": 6.522, "b": 7.715, "c": 10.804, "alpha": 73.03, "beta": 86.13, "gamma": 87.87}, "sites": [["C", "1a", 0, 0, 0], ["C", "1a", 0.0006, 0.6821, 0.9921], ["C", "1a", 0.1103, 0.2274, 0.8123], ["C", "1a", 0.1171, 0.0429, 0.8709], ["C", "1a", 0.1376, 0.9452, 0.1151], ["C", "1a", 0.1428, 0.7213, 0.8679], ["C", "1a", 0.1839, 0.9195, 0.8062], ["C", "1a", 0.1983, 0.3011, 0.6879], ["C", "1a", 0.2275, 0.4513, 0.1385], ["C", "1a", 0.2595, 0.7725, 0.1207], ["C", "1a", 0.2673, -0.0094, 0.6797], ["C", "1a", 0.2781, 0.1773, 0.6234], ["C", "1a", 0.5021, 0.0324, 0.3419], ["C", "1a", 0.5241, 0.8597, 0.4272], ["C", "1a", 0.627, 0.0699, 0.8751], ["C", "1a", 0.6564, 0.1592, 0.324], ["C", "1a", 0.6614, 0.1779, 0.967], ["C", "1a", 0.6993, 0.8128, 0.4982], ["C", "1a", 0.7155, 0.9062, 0.8941], ["C", "1a", 0.729, 0.626, 0.5909], ["C", "1a", 0.7431, 0.4804, 0.5193], ["C", "1a", 0.8324, 0.112, 0.3932], ["C", "1a", 0.8525, 0.9402, 0.4802], ["C", "1a", 0.8588, 0.8422, 0.0023], ["C", "1a", 0.8899, 0.183, 0.9907], ["C", "1a", 0.8877, 0.5346, 0.399], ["H", "1a", 0.0001, 0.6102, 0.1915], ["H", "1a", 0.0423, 0.9279, 0.2054], ["H", "1a", 0.0713, 0.6673, 0.7986], ["H", "1a", 0.1164, 0.3492, 0.139], ["H", "1a", 0.1537, 0.5135, 0.5386], ["H", "1a", 0.245, 0.0542, 0.1063], ["H", "1a", 0.286, 0.6418, 0.8872], ["H", "1a", 0.2884, 0.4215, 0.2341], ["H", "1a", 0.3252, 0.9004, 0.6247], ["H", "1a", 0.3354, 0.7217, 0.2116], ["H", "1a", 0.3506, 0.4532, 0.0648], ["H", "1a", 0.3456, 0.2303, 0.5255], ["H", "1a", 0.3748, 0.7921, 0.0398], ["H", "1a", 0.3625, 0.0687, 0.2903], ["H", "1a", 0.4029, 0.7621, 0.4393], ["H", "1a", 0.4427, 0.5592, 0.6608], ["H", "1a", 0.5256, 0.1262, 0.7974], ["H", "1a", 0.5921, 0.1039, 0.063], ["H", "1a", 0.6005, 0.4188, 0.8453], ["H", "1a", 0.591, 0.4611, 0.4896], ["H", "1a", 0.6396, 0.295, 0.2588], ["H", "1a", 0.6895, 0.8222, 0.8316], ["H", "1a", 0.7703, 0.7994, 0.0961], ["H", "1a", 0.7957, 0.3524, 0.5854], ["H", "1a", 0.8719, 0.6241, 0.6383], ["H", "1a", 0.9019, 0.2261, 0.0775], ["H", "1a", 0.9072, 0.5647, 0.9985], ["H", "1a", 0.9533, 0.2094, 0.381], ["H", "1a", 0.9887, 0.905, 0.5355], ["O", "1a", 0.0777, 0.5522, 0.4104], ["O", "1a", 0.2021, 0.4839, 0.6326], ["O", "1a", 0.5725, 0.583, 0.6936], ["O", "1a", 0.5688, 0.3517, 0.9364], ["O", "1a", 0.8124, 0.5623, 0.2905], ["O", "1a", 0.9962, 0.3193, 0.8846], ["N", "1a", 0.1186, 0.6284, 0.114]], "relaxed_in": "r²SCAN+rVV10", "starting_structure": "a measured one from the Crystallography Open Database"}, "values": {"refractive_index_at_long_wavelengths": 1.72, "electronic_permittivity": 2.95, "refractive_index_at_589_nm": 1.75, "refractive_index_at_589_nm_by_polarisation": {"at 17° from a": 1.7, "at 27° from c": 1.71, "at 35° from b": 1.83}, "birefringence_at_long_wavelengths": 0.11, "birefringence_at_589_nm": 0.126, "abbe_number": 32, "onset_of_direct_absorption_at_1_per_μm_eV": 4.61, "onset_above_band_gap_eV": 0.01, "onset_of_direct_absorption_at_10_per_μm_eV": 4.93, "direct_absorption_at_589_nm_per_μm": 0, "efficiency_of_an_ideal_solar_cell_0.5_μm_thick_by_direct_absorption_percent": 0.0}, "ground_state": {"method": "r²SCAN+rVV10", "program": "dft", "energy_above_hull_meV_per_atom": 175, "magnetic_order": "none"}, "notes_on_the_results": {"notes": ["Every transition is moved up by 0.89 eV, which makes the least direct gap 4.60 eV, as in HSE06. That is also its band gap.", "The transition across r²SCAN+rVV10's least direct gap, at Γ, is weak: its Kane energy 2|p|²/m is 0.01 eV, as a mean over polarisations. The first transition at that point whose mean Kane energy is 1 eV or more lies 0.93 eV higher.", "Some polarisation reaches 1 per μm at 4.60 eV, and at 5.19 eV all of them do, a spread of 0.59 eV. The first polarisation lies at 42° from c and the last at 22° from a, 77° apart. In between, the strongest absorption falls back to 0.57 per μm, at 5.08 eV.", "Up to 12 eV, the mean ε₂, smoothed by 0.1 eV, has peaks of 1.7 at 5.2 eV, 5.7 at 6.1 eV and 1.2 at 7.8 eV.", "The remaining notes are on the crystal's structure and ground state.", "Its volume ends 5% smaller than in the measured structure from which it began. The calculation leaves out thermal and zero-point expansion."]}, "run_times": {"this_property": ["HSE06 single point with band energies (62 atoms, 18 k-points, bands at 8 k-points): 85 s on 32 vCPUs (Intel Xeon).", "r²SCAN+rVV10 single point with independent-particle optics (62 atoms, 48 k-points, 24-point k-mesh for the optics, 223 bands, k·p interpolation between the k-points): 46 s on 16 vCPUs (Intel Xeon).", "r²SCAN+rVV10 single point with independent-particle optics (62 atoms, 48 k-points, 1 k-point for the optics, 89 empty bands): 60 s on 16 vCPUs (Intel Xeon).", "Together these used 74 vCPU-minutes."]}}